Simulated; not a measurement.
{"formula": "AlAs", "space_group": "F-43m", "property": "relaxed structure and ground state", "method": {"name": "B3LYP", "program": "dft", "in_general": "The crystal is relaxed with density functional theory in a plane-wave PAW code, using B3LYP, a hybrid functional that was fitted to molecules, with a fifth of exact exchange, with spin. DFT starts from a learned potential's guess (PET-MAD or PET-OMat) where that lies near the starting structure, and from the starting structure too where the guess goes far. A few collinear magnetic orders are tried wherever a moment survives, and the relaxation keeps the starting symmetry unless such an order lowers it. All this is at 0 K, for perfectly ordered crystals, without zero-point energy, spin–orbit coupling, a Hubbard U or long-range dispersion forces. Here r²SCAN relaxes each crystal first and searches its magnetic orders. B3LYP then relaxes it again on a coarser k-mesh, and its energy is corrected to the usual mesh by the change that r²SCAN shows between the two. In HSE06, where we tested it, that leaves an error of about 2 meV per atom in an insulator, and up to 20 in a metal. Where both functionals give a crystal no moments and a gap of over 0.15 eV, and r²SCAN shows that the coarser mesh displaces its structure, that is corrected in the same way."}, "structure": {"cell": {"a": 5.736}, "sites": [["Al", "4a", 0, 0, 0], ["As", "4c", 0.25, 0.25, 0.25]], "relaxed_in": "B3LYP", "starting_structure": "a measured one from the Crystallography Open Database", "before_relaxation": {"space_group": "F-43m", "cell": {"a": 5.661}, "sites": [["Al", "4a", 0, 0, 0], ["As", "4c", 0.25, 0.25, 0.25]]}}, "values": {"volume_Å3_per_atom": 23.59, "density_g_per_cm3": 3.59, "formation_energy_eV_per_atom": -0.798, "band_gap_eV": 2.79, "least_direct_gap_eV": 2.94, "magnetic_order": "none"}, "measured": ["Measured at an unlisted temperature: a = 5.661 Å (Leszczynski et al., Crystal Research and Technology 27, 97, 1992; COD 1540257). The relaxed volume is 4.0% larger."], "notes_on_the_results": {"notes": ["Relaxed AlAs: space group F-43m, 2 atoms in the primitive cell, 23.59 Å³ per atom, 3.59 g/cm³", "Neighbours: Al has 4 As at 2.48 Å [AlAs₄ tetrahedron]. As has 4 Al at 2.48 Å.", "Formation energy: −0.798 eV per atom, from fcc Al (space group Fm-3m) and grey As (space group R-3m).", "Magnetism: no moments.", "r²SCAN had relaxed the crystal to 22.89 Å³ per atom.", "Band gap (B3LYP): 2.79 eV, indirect, from Γ to X. The least direct gap is 2.94 eV, at Γ. On this structure r²SCAN's gap is 1.86 eV, and its least direct gap is 2.37 eV."]}, "run_times": {"this_calculation": ["r²SCAN single point, 4 runs (2 atoms): from 1 s (9×9×9 k-mesh) to 3 s (6×6×6 k-mesh, spin-polarised) on 4 vCPUs, summing to 6 s.", "r²SCAN relaxation (2 atoms, 6×6×6 k-mesh, 3 steps): 3 s on 4 vCPUs (Intel Xeon 6975P-C).", "B3LYP relaxation (2 atoms, 5×5×5 k-mesh, 4 steps): 29 s on 16 vCPUs (Intel Xeon).", "r²SCAN single point with band energies, 4 runs (2 atoms, 6×6×6 k-mesh): from 1 s (bands at 12 k-points) to 4 s (bands at 52 k-points) on 4 vCPUs, summing to 7 s.", "B3LYP single point with band energies (2 atoms, 6×6×6 k-mesh, bands at 1 k-point): 4 s on 16 vCPUs (Intel Xeon).", "Together these used 9.9 vCPU-minutes."]}}